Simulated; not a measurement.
{"film": "amorphous In–Sn–Zn oxide (In:Sn:Zn = 3:1:2)", "atoms_in_a_cell": {"In": 30, "Sn": 10, "Zn": 20, "O": 85}, "method": "Plane-wave PAW calculations in our DFT code, on periodic amorphous cells of 52 to 72 metal atoms, which a learned potential quenched and r²SCAN relaxed. The other methods are single points there, and the nuclei are at rest. DD-PBE0 has 1/ε∞ of exact exchange, and HISS is a double range-separated hybrid. DD-RSH-CAM has Thomas and Fermi's range here, counting any filled outer d shells, which isn't fitted to ε(q) as the published method's is. In the gaps that share is 0.251 and that range 1.28 Å⁻¹, while for ε∞ DD-PBE0's share is 1.11 over r²SCAN's ε∞ of the cell. The structures are from the one k-point (¼, ¼, ¼), and the levels and masses from a 2×2×2 mesh that includes Γ. Permittivities are by perturbation theory, with the field on a shifted 2×2×2 mesh in r²SCAN, and at that one k-point in DD-PBE0, which lowered a hybrid's ε∞ by 1% in a cell of InGaZnO₄. The middle of the smooth cutoff is at 540 eV, or 510 in the hybrids and 570 in TASK, and the ageing's trials were at 330.", "film's_making": "The film is modelled by 6 cubic and periodic cells of 145 atoms, with no surface and no hydrogen of their own. They're fully oxidised (In at +3, Sn at +4, Zn at +2), so no cation dopes them, and they have no carriers. A learned potential cooled each from a melt, at 30 K/ps from 1,900 to 700 K, at no pressure. Its cations began mixed at random, and cells so small can't show whether they would separate. r²SCAN relaxed the cells to zero pressure, though a cube keeps a shear stress, mostly of 1 to 2 GPa, and aged them: it put a vacancy (neutral, and +2) or a proton at each O, or a hydride beside each metal atom, relaxed, undid that and relaxed again, and kept forms that were over 0.04 eV lower with no O–O or metal–metal bond. A wider search can still find lower ones. A sputtered or ALD film isn't made so, and its structure may differ.", "definitions": "The gap is from the highest filled level to the lowest empty one. The former is a localised tail state, so it isn't a Tauc gap. An edge's zero is the electrostatic potential within 0.5 Å of the O nuclei, less the free atom's, as a mean. It depends on the PAW datasets, so only changes between films in one method mean anything. Those aren't band offsets, since the zero moves with O's neighbours, as a core level does. The mass is the mean of three at the conduction band's minimum, with no carriers. The ions' part is harmonic and at fixed strain, and one soft mode can raise it greatly, so a film's is its cells' median. A metal atom is bonded to each O within 2.65 Å for In, 2.6 Å for Sn and 2.5 Å for Zn. The number of atoms that a state is spread over is the inverse of the sum of their shares' squares. Bragg strength is the mean of the three largest |⟨exp(ik·r)⟩|², and crystal-like atoms are counted by Steinhardt's q₆, each for the more ordered of the cations and the anions. A cell that passed 0.35 or 25% was dropped.", "known_errors": "The following tests are of the same methods in amorphous In–Ga–Zn oxides, and not in this film. In one cell of InGaZnO₄, Γ alone gave gaps within 0.05 eV (1.1%) of this mesh's in r²SCAN, TASK, HSE06, PBE0, DD-RSH-CAM and G₀W₀, and finer meshes raised r²SCAN's ε∞ by 0.4%. G₀W₀'s gap there, at Γ, was 21% wider from HSE06 than from r²SCAN. Before any ageing, eight cells of InGaZnO₄ that were three times as large had mean gaps at Γ 11 ± 4% narrower in r²SCAN and 7 ± 2% in HSE06 than eight of 168 atoms (with standard errors). So the gap isn't converged in size, probably since a larger cell holds a deeper tail state. In r²SCAN those cells were 1.3 ± 0.8% denser, and their mean bonds 0.1 to 0.2% longer. For ten cells drawn at random across the films, r²SCAN in VASP (at 600 eV, with its own PAW datasets) gave gaps at Γ 1.2 to 2.7% narrower than our DFT code's, and pressures of 0.8 to 1.1 GPa, which our DFT code's stiffnesses turn into 0.8 to 1.2% more volume. With harder datasets, at 750 eV and Γ alone, one of them had −0.6 GPa.", "lab_check": "Measured amorphous oxides with Sn, Si or Mg were compared with the nearest of our films, or with a mean of two. Films with W, Al, Hf or any other added cation weren't checked, nor were any masses, edges or permittivities. Four densities, of In–Si and In–Sn oxides, were 7.2% off in r²SCAN (root mean square), and their changes by 60% of the measured ones, which misses our bars of 5 and 50%. In–Si's three were 5 to 9% too high and In–Sn's 4% too low, but they were measured in different ways. With no bar set, ours were 16 and 21% denser than an ALD Sn–Zn oxide and SnO₂ from solution. The peaks of nine In–O, Sn–O and Zn–O bond lengths were 0.8% off (root mean square), within our bar of 2%. Against six measured gaps of oxides with Sn or Mg, HSE06's were 17 to 45% too narrow (31% on average), which misses our bar of 15%, r²SCAN's 63% and TASK's 36%, while DD-RSH-CAM's were on average 18% too wide. HISS's and DD-PBE0's were 12 and 15% off, either way (root mean squares). No method gave the changes from film to film better than guessing none, though the papers' ways of reading a gap differ by about as much as their films do. A measured gap is an extrapolated onset, which leaves out the tail states that set these.", "cell": 4, "structure_in_r²SCAN": {"cube's_side_Å": 12.2497, "positions_Å": ["In 6.184 11.546 6.521", "In 8.398 2.128 7.155", "In 9.309 10.831 7.439", "In 1.661 0.731 2.740", "In 6.347 11.855 9.773", "In 0.773 2.577 11.677", "In 2.533 2.587 5.281", "In 3.145 6.103 3.664", "In 6.651 7.038 4.242", "In 9.576 3.557 0.791", "In 9.231 4.798 4.397", "In 5.267 6.313 0.638", "In 11.374 6.438 0.231", "In 3.375 4.069 10.186", "In 1.347 6.925 8.844", "In 2.013 9.575 1.879", "In 7.101 5.637 6.993", "In 5.404 2.462 8.365", "In 5.291 0.573 3.032", "In 3.503 3.479 1.507", "In 2.140 6.275 0.085", "In 4.165 0.157 12.203", "In 5.532 6.220 9.635", "In 10.627 0.736 1.709", "In 11.104 2.245 4.855", "In 3.891 8.938 10.938", "In 7.471 12.187 0.693", "In 11.515 10.922 4.030", "In 11.796 8.702 6.915", "In 2.985 0.385 8.988", "Sn 8.488 5.774 10.704", "Sn 9.975 9.288 1.139", "Sn 11.115 1.796 8.562", "Sn 0.459 3.877 2.725", "Sn 4.634 9.318 4.741", "Sn 7.067 8.720 11.414", "Sn 10.893 11.735 10.855", "Sn 0.638 12.163 6.878", "Sn 10.257 8.476 9.712", "Sn 6.119 3.087 5.253", "Zn 10.253 5.165 7.906", "Zn 11.764 7.511 3.505", "Zn 0.285 5.679 5.688", "Zn 1.160 9.936 9.591", "Zn 1.260 11.921 12.124", "Zn 6.233 3.030 11.599", "Zn 7.991 10.325 3.750", "Zn 1.133 3.921 7.884", "Zn 9.241 7.512 5.878", "Zn 6.661 4.180 2.350", "Zn 6.504 8.783 7.840", "Zn 8.419 0.620 4.481", "Zn 5.428 9.575 1.903", "Zn 8.494 6.624 1.911", "Zn 1.636 8.496 4.948", "Zn 8.556 2.358 10.127", "Zn 11.698 4.778 10.159", "Zn 3.050 11.843 5.285", "Zn 3.611 5.028 6.978", "Zn 3.083 9.350 7.452", "O 11.176 7.501 5.356", "O 2.652 8.593 9.327", "O 0.782 2.299 4.061", "O 5.428 3.928 10.002", "O 0.951 11.908 4.880", "O 2.319 8.432 0.178", "O 7.254 10.673 8.191", "O 9.792 0.633 7.377", "O 2.388 0.959 11.053", "O 0.574 5.582 1.590", "O 8.450 7.929 10.219", "O 0.267 3.112 9.465", "O 5.085 5.999 7.612", "O 0.015 11.801 2.220", "O 8.111 8.589 0.951", "O 2.377 4.055 11.929", "O 2.826 9.880 5.447", "O 9.377 5.834 0.277", "O 7.276 1.498 8.964", "O 9.807 10.033 3.032", "O 5.449 4.101 0.773", "O 7.443 12.157 2.913", "O 5.325 8.562 0.248", "O 3.957 6.345 11.081", "O 7.489 5.618 9.020", "O 0.308 10.632 11.104", "O 5.506 11.417 1.350", "O 5.761 8.440 9.725", "O 2.516 5.216 8.708", "O 7.283 10.730 11.321", "O 4.201 1.564 1.447", "O 9.760 8.653 7.621", "O 8.892 1.500 0.809", "O 8.161 3.776 11.325", "O 6.504 6.254 2.291", "O 3.771 9.149 2.889", "O 5.032 9.556 6.773", "O 5.023 0.288 8.154", "O 9.902 11.177 0.365", "O 12.091 1.955 6.738", "O 9.173 5.548 6.416", "O 3.361 2.470 8.862", "O 3.330 1.055 3.969", "O 9.103 2.781 5.198", "O 8.153 11.054 5.590", "O 12.127 8.489 9.012", "O 8.746 6.858 3.917", "O 11.469 4.532 4.362", "O 10.307 0.503 3.947", "O 10.024 10.496 9.544", "O 4.249 11.079 10.529", "O 9.736 3.292 8.456", "O 1.291 6.720 4.260", "O 5.899 2.651 3.361", "O 5.027 11.393 4.727", "O 3.497 5.915 1.648", "O 6.809 3.508 7.151", "O 1.546 7.999 6.904", "O 11.893 0.848 12.085", "O 11.009 2.821 2.258", "O 1.924 4.406 6.163", "O 6.882 1.235 5.743", "O 8.568 4.380 2.436", "O 2.528 11.509 1.271", "O 0.584 9.258 3.392", "O 6.411 9.126 3.651", "O 2.457 0.884 6.731", "O 7.262 7.678 6.328", "O 12.155 5.570 7.678", "O 1.456 2.495 1.495", "O 4.372 3.222 6.172", "O 1.966 10.933 8.079", "O 11.400 10.702 6.387", "O 2.623 4.080 3.402", "O 11.352 3.964 11.895", "O 0.624 6.270 10.870", "O 10.794 8.416 11.692", "O 6.138 1.051 11.505", "O 6.823 4.934 4.875", "O 0.050 0.214 8.836", "O 4.541 7.196 4.749", "O 10.036 1.154 10.177", "O 10.268 6.092 9.729", "O 6.778 6.530 11.488", "O 10.766 7.584 1.918"], "greatest_shear_stress_from_being_held_cubic_GPa": 1.9}, "network_in_r²SCAN": {"percent_of_atoms_by_their_number_of_bonds": {"In": {"4": 7, "5": 13, "6": 80}, "Sn": {"5": 20, "6": 80}, "Zn": {"4": 70, "5": 25, "6": 5}, "O": {"3": 28, "4": 71, "5": 1}}, "bonds'_quartiles_Å": {"In–O": [2.121, 2.18, 2.24], "Sn–O": [2.027, 2.06, 2.116], "Zn–O": [1.975, 2.02, 2.067]}, "percent_of_linked_polyhedra_that_share": {"a corner": 70, "an edge": 30, "a face": 0}, "radius_of_a_cell's_widest_void_to_the_nuclei_Å": 2.3, "Bragg_strength": 0.23, "percent_of_crystal-like_atoms": 21, "mean_Bader_charges_e": {"In": 1.94, "Sn": 2.52, "Zn": 1.31, "O": -1.29}}, "edge_states_in_HSE06": {"highest_filled": {"atoms_that_it_is_spread_over": 12, "percent_on": {"In": 2, "Sn": 0, "Zn": 15, "O": 83}}, "lowest_empty": {"atoms_that_it_is_spread_over": 130, "percent_on": {"In": 28, "Sn": 8, "Zn": 13, "O": 51}}}, "warnings_on_these_values": ["permittivities: soft_polar_mode", "DD-PBE0's ε∞: coarse_field_mesh"], "values": {"gap, in eV": {"r²SCAN": 1.01, "TASK": 1.86, "HSE06": 2.08, "HISS": 2.96, "DD-PBE0": 2.78, "DD-RSH-CAM": 3.61}, "valence edge against a reference at the O atoms, in eV": {"r²SCAN": -10.19, "TASK": -10.68, "HSE06": -11.02, "HISS": -12.0, "DD-PBE0": -11.43, "DD-RSH-CAM": -12.28}, "conduction edge against a reference at the O atoms, in eV": {"r²SCAN": -9.18, "TASK": -8.83, "HSE06": -8.93, "HISS": -9.04, "DD-PBE0": -8.65, "DD-RSH-CAM": -8.67}, "electron's effective mass, in m₀": {"r²SCAN": 0.201, "TASK": 0.251, "HSE06": 0.226}, "optical permittivity ε∞": {"r²SCAN": 4.48, "DD-PBE0": 4.0}, "ions' part of the static permittivity": {"r²SCAN": 10.8}, "density, in g/cm³": {"r²SCAN": 6.59}, "mean In–O bond, in Å": {"r²SCAN": 2.196}, "mean Sn–O bond, in Å": {"r²SCAN": 2.083}, "mean Zn–O bond, in Å": {"r²SCAN": 2.031}, "mean number of bonds of In": {"r²SCAN": 5.73}, "mean number of bonds of Sn": {"r²SCAN": 5.8}, "mean number of bonds of Zn": {"r²SCAN": 4.35}, "mean number of bonds of O": {"r²SCAN": 3.73}}, "ageing_in_r²SCAN": {"trials": 790, "distinct_lower_forms_found,_summed_over_their_rounds": 7, "lower_forms_taken": 3, "each_cell's_fall_in_energy_eV": [0.44], "like_trials_afterwards_at_random_sites": 24, "falls_of_over_0.04_eV_in_those": []}, "note_on_the_runs": "A run of the ageing, or of its test, holds up to about 50 relaxations, of which only the longest gives the steps and atoms below. A figure in a warning there is one run's.", "run_times": ["anneals by molecular dynamics, and relaxations with a learned potential, and not DFT, 3 runs (145 atoms): 66 to 421 s each on one shared H100.", "r²SCAN relaxation of the atoms and the volume, in our DFT code, 4 runs (145 atoms): 28 to 54 s each on 16 vCPUs (AMD EPYC, Intel Xeon).", "rough r²SCAN relaxations that age the cell, in our DFT code, 264 runs (144 to 146 atoms): 73 to 2,775 s each on 8 vCPUs (AMD EPYC, Intel Xeon).", "r²SCAN relaxations of the ageing's lower forms, in our DFT code, 3 runs (145 atoms): 37 to 92 s each on 16 vCPUs (AMD EPYC, Intel Xeon).", "permittivities by perturbation theory, in r²SCAN and then DD-PBE0, in our DFT code (145 atoms): 74 s on one H100.", "single points in r²SCAN, TASK, HSE06, HISS, DD-PBE0, DD-RSH-CAM, with the search for lower states, in our DFT code (145 atoms): 140 s on one H100.", "effective masses by perturbation theory, in r²SCAN, TASK and HSE06, in our DFT code (145 atoms): 24 s on one H100.", "r²SCAN relaxations that test the cell's ageing, in our DFT code (144 atoms): 3,209 s on 16 vCPUs (Intel Xeon)."]}